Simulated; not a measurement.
{"formula": "VCrB3", "space_group": "Cmcm", "property": "magnetocrystalline anisotropy and orbital moments", "method": {"name": "r²SCAN with spin–orbit coupling, in the projected form, by second variation, summed by tetrahedra", "program": "dft", "known_error": "On 20 ferromagnetic metals in our tests, given their measured structures and orders, it had the measured easy direction for 16 and the anisotropy constant within a factor of two for 10, but another order can reverse its sign. r²SCAN has no unique form for spins that can tilt. On 60 random magnets with small cells, in the DFT code but with smearing, older PAW data and coarser k-meshes, the spin–orbit part in its multicollinear form, which we trust less, differed from the projected form's by a median of 21%, and had the other sign for 6. In the projected form, second variation came within 10% of self-consistent runs for 56 of the 58 of those that had both."}, "notes": ["In the calculated order, spins are opposed in half of the Cr–Cr pairs at 2.69 Å and in all at 2.96 Å. The real crystal's pattern can be another.", "The anisotropy is for 0 K, and includes the dipolar energy. We haven't tested the orbital moments against measurements.", "The remaining notes are on the crystal's structure and ground state.", "r²SCAN can give a metal moments that are too large, or that the real one lacks, and can choose the wrong order."], "values": {"anisotropy_constant_MJ_per_m3": 0.0037, "anisotropy_energy_meV_per_magnetic_atom": 0.0009, "hard_axis": "[1 0 −0.43]", "direction_is_clear_of_the_k_point_error": false, "orbital_moments_μB": {"spins along [0.42 0.14 1]": {"V": -0.002, "Cr": -0.005}, "spins along [0.43 −0.22 1]": {"V": 0.001, "Cr": -0.005}}}, "structure": {"cell": {"a": 2.994, "b": 18.133, "c": 2.957}, "sites": [["V", "4c", 0, 0.0716, 0.25], ["Cr", "4c", 0, 0.7964, 0.25], ["B", "4c", 0, 0.3806, 0.25], ["B", "4c", 0, 0.4761, 0.25], ["B", "4c", 0, 0.672, 0.25]], "relaxed_in": "r²SCAN", "starting_structure": "a calculated one, made by putting other elements into a structure from the Materials Project or the Crystallography Open Database and relaxing it with the learned potential PET-OMat"}, "ground_state": {"method": "r²SCAN", "program": "dft", "energy_above_hull_meV_per_atom": 0, "magnetic_order": "antiferromagnetic"}, "notes_on_the_results": {"notes": ["Spin–orbit coupling is added to the collinear state by second variation. In r²SCAN the spin moments within atomic spheres are V ±0.08, Cr ±1.15 μB.", "The easiest direction comes out as [0.42 0.14 1]. Spins along [0.43 −0.22 1] cost 0.0009 meV per magnetic atom more, and along [1 0 −0.43], the hardest, 0.0603. The barrier between the first two is K = 0.0037 MJ/m³, to within about 0.0020 from the k-points and how they are summed. K is too near its error, so which direction is easier isn't settled. The order has less symmetry than the crystal, and this is for the domain whose spins are reversed by the shortest step along [1 −1 0] and kept by that along [110].", "In meV per magnetic atom, the energy along [0.43 −0.22 1] less that along [0.42 0.14 1] is made of +0.0007 from spin–orbit coupling in second variation with smearing, −0.0003 from removing the smearing and +0.0005 from the dipolar fields between the atoms (without a sample's shape). Half the change in each element's spin–orbit energy is V +0.0002, Cr +0.0004, B +0.0000. That splits what two elements cause together equally between them, and would add up to the first part if second order were exact.", "Orbital moments are means over a site's atoms, projected on orthogonalised (Löwdin) atomic orbitals, in second variation, and positive where parallel to the atom's spin.", "The dipolar part is summed over the spin density of the run without spin–orbit coupling. It leaves out each atom's field on itself, taking an atom to be all the points that lie nearest to it. With touching spheres as the atoms, it would be +0.0007 meV per magnetic atom, in place of +0.0005.", "In its projected form, r²SCAN sees the spin density only along the direction that is being tested, so a tilt of the spins away from that direction has no exchange field.", "The finest k-mesh has 2,304 points. The directions' energies are summed on it by tetrahedra, which have no smearing but converge more slowly with the k-mesh. The density, the spin and orbital moments and the elements' shares have a Gaussian smearing of 0.1 eV. The PAW data and the cutoff, of 528 eV, are the defaults of the DFT code."]}, "run_times": {"this_property": ["r²SCAN single point (20 atoms, 288 k-points, spin-polarised): 30 s on 8 vCPUs (Intel Xeon).", "NumPy and SciPy, dipolar sum over the spin density: 5 s on 8 vCPUs (Intel Xeon).", "r²SCAN single point with force-theorem magnetic anisotropy, continued from the converged state (20 atoms, 288 k-points, 2,304-point k-mesh for the non-self-consistent bands, spin-polarised): 11 min on 8 vCPUs (Intel Xeon).", "Together these used 92 vCPU-minutes."]}}